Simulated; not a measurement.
{"formula": "CrSbO4", "space_group": "P2_1/c", "property": "orbital make-up of the electronic states", "method": {"name": "r²SCAN+U (U = 1 eV on Cr), with Löwdin's projections of the states", "program": "our DFT code", "known_error": "In our tests on eleven compounds of Cr to Ni, VASP's U, which acts on other orbitals than our DFT code's, gave the d states 1 to 9 points more of the valence edge, in one made the lowest empty state another band's, and moved the d states' centre up by up to 0.4 eV and the anion's p down by up to 0.6 in the five where those were compared, while another choice of orbitals often changes a share by 10 to 60% of itself."}, "notes": ["Our DFT code projects the states on free atoms' orbitals, made orthogonal by Löwdin's method, and our own script averages over energy, so counts and shares are approximate.", "A shell's centre is the mean energy of the middle 80% of its filled states, over all its element's atoms, and its marks are the means around their 10% and 90% points. Its count includes its share of the bonds, so a formally empty shell has one too.", "What a shell has below the lowest energy that is counted, as in the 2s bands of N, O and F, is left out, so its count can be short.", "Energies are from the valence-band top, and states are counted down to −12 eV, or −17 for Sb 5s. A shell may have gaps between its marks, so its centre is a mean and needn't be a level. Weight in a distant band can pull a mark far out, and the centre too.", "The U lowers the filled states of the shell that it acts on and raises the empty ones, so these figures depend on its size.", "The shares of the highest filled and the lowest empty state are means over any states that are degenerate with them. Those within 0.3 eV can differ, since a flatter band nearby can outweigh that state.", "The rest of the states lies in shells that aren't named, such as most elements' outer s, or in no orbital, as between the atoms. Most metals' empty p shells aren't projected on, so their neighbours' counts and shares take in part of that weight.", "These states are calculated without spin–orbit coupling, which would split Sb 5p.", "The remaining notes are on the crystal's structure and ground state.", "In our tests on oxides, the gap in r²SCAN with a U missed measured ones by 0.5 eV on average, and was about as often too wide as too narrow.", "r²SCAN+U can choose the wrong magnetic order, or give one to a crystal that really has none."], "values": {"filled_shells": {"Cr 3d": {"electrons_per_atom": 4.0, "centre_eV": -2.19, "lower_mark_eV": -5.2, "upper_mark_eV": -0.3}, "Sb 5s": {"electrons_per_atom": 0.7, "centre_eV": -9.05, "lower_mark_eV": -10.3, "upper_mark_eV": -4.8}, "Sb 5p": {"electrons_per_atom": 1.0, "centre_eV": -5.87, "lower_mark_eV": -7.8, "upper_mark_eV": -3.3}, "O 2p": {"electrons_per_atom": 5.0, "centre_eV": -3.59, "lower_mark_eV": -6.8, "upper_mark_eV": -1.4}}, "shares_within_0.3_eV_of_the_valence_band_top_percent": {"Cr 3d": 52, "O 2p": 45, "Sb 5p": 1, "the rest": 3}, "shares_within_0.3_eV_of_the_conduction_band_bottom_percent": {"Sb 5s": 30, "O 2p": 27, "Cr 3d": 17, "Sb 5p": 1, "the rest": 26}, "shares_of_the_highest_filled_state_percent": {"O 2p": 49, "Cr 3d": 48, "the rest": 2}, "shares_of_the_lowest_empty_state_percent": {"Sb 5s": 32, "O 2p": 26, "Cr 3d": 10, "the rest": 32}}, "structure": {"cell": {"a": 5.512, "b": 4.615, "c": 5.563, "beta": 112.89}, "sites": [["Cr", "2a", 0, 0, 0], ["Sb", "2d", 0.5, 0, 0.5], ["O", "4e", 0.158, 0.1936, 0.3487], ["O", "4e", 0.3467, 0.6976, 0.6551]], "relaxed_in": "r²SCAN+U (U = 1 eV on Cr)", "starting_structure": "a calculated one from the Alexandria database"}, "ground_state": {"method": "r²SCAN+U", "program": "our DFT code", "energy_above_hull_meV_per_atom": 0, "magnetic_order": "antiferromagnetic"}, "run_times": {"this_property": ["Our DFT code, r²SCAN+U single point with density of states (24 atoms, 90 k-points, 720-point k-mesh for the density of states, spin-polarised): 67 s on 16 vCPUs (AMD EPYC)."]}}